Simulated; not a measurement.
{"formula": "YThAl6", "space_group": "P-6m2", "property": "electric field gradients and quadrupole couplings", "method": {"name": "r²SCAN", "program": "dft", "known_error": "In our tests on 74 crystals, 83 quadrupole couplings of various elements lay typically 10% from the measured ones, and within 25% four times in five, though small ones can be far off."}, "notes": ["The gradients are for atoms at rest. Vzz is the tensor's principal value of largest size. A coupling is the size of eQVzz/h, for the isotope's tabulated quadrupole moment Q (Stone, IAEA, INDC(NDS)-0833, 2021). A site's number counts its element's sites in the structure's order.", "Spin–orbit coupling is left out, which can move the gradients at and beside Th. In our tests it moved some heavy elements' by next to nothing, and Bi's in Bi₂Se₃ by over half.", "We haven't compared a gradient at Th with measurement, so the known error doesn't cover it."], "caution": "Some of these results are doubtful; see the notes after them.", "structure": {"cell": {"a": 6.43, "c": 4.589}, "sites": [["Y", "1a", 0, 0, 0], ["Th", "1d", "1/3", "2/3", 0.5], ["Al", "3j", 0.5268, 0.4732, 0], ["Al", "3k", 0.8095, 0.1905, 0.5]], "relaxed_in": "r²SCAN", "starting_structure": "a calculated one from the Alexandria database"}, "values": {"sites": {"Y": {"Vzz_1e21_V_per_m2": 0.99, "asymmetry": 0.0}, "Th": {"Vzz_1e21_V_per_m2": 4.94, "asymmetry": 0.0, "isotope": "229Th", "quadrupole_coupling_size_MHz": 371, "highest_NQR_line_MHz": 111}, "Al1": {"Vzz_1e21_V_per_m2": -0.57, "asymmetry": 0.02, "Vzz_axis": "at right angles to c", "isotope": "27Al", "quadrupole_coupling_size_MHz": 2.01, "highest_NQR_line_MHz": 0.603}, "Al2": {"Vzz_1e21_V_per_m2": -0.41, "asymmetry": 0.49, "Vzz_axis": "at right angles to c", "isotope": "27Al", "quadrupole_coupling_size_MHz": 1.45, "highest_NQR_line_MHz": 0.417}}}, "ground_state": {"method": "r²SCAN", "program": "dft", "energy_above_hull_meV_per_atom": 0, "magnetic_order": "none"}, "notes_on_the_results": {"notes": ["By Löwdin's projections, Al1's p orbital along the axis of Vzz holds 0.74 electrons, and the two across it 0.71 each on average; Al2's p orbital along the axis of Vzz holds 0.71 electrons, and the two across it 0.72 each on average. These counts move charge from anions to cations, so they compare only between sites with like neighbours, and to about 0.03 electron. In our tests an imbalance of under 0.2 electron followed the gradient poorly.", "At Y and Th, a coarser mesh of k-points may change the gradient by up to a quarter, or by 0.04 × 10²¹ V/m² where it is small."]}, "run_times": {"this_property": ["r²SCAN single point with electric field gradients (8 atoms, 3,042 k-points): 20 s on 16 vCPUs (Intel Xeon).", "r²SCAN single point with electric field gradients (8 atoms, 1,400 k-points): 28 s on 4 vCPUs (Intel Xeon).", "r²SCAN single point (8 atoms, 704 k-points): 23 s on 4 vCPUs (Intel Xeon).", "Together these used 8.7 vCPU-minutes."]}}